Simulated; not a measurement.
{"formula": "ZrRhGe2", "space_group": "Pbam", "property": "relaxed structure and formation energy", "method": {"name": "r²SCAN", "program": "dft", "known_error": "On alloys and other crystals with few anions or none in our tests, it missed measured formation enthalpies by 0.05 eV per atom and volumes by 1.5% on average. Its competing phases and elements may have used any of our builds. Put on one zero, their energies agreed within 0.13 meV per atom in nine of ten, but about one magnetic run in fifty ended in another state."}, "notes": ["The hull is built from a list of measured and predicted phases of these elements, in the same method. Most of those were relaxed by a learned potential and then loosely by DFT, which in a few left the potential's cell as it was.", "In our tests the cohesive energies of 22 transition metals missed by 0.4 eV per atom on average, and a compound carries its elements' errors in proportion.", "The states at the Fermi level are averaged over about 0.1 eV.", "A label such as Zr1 counts that element's sites, in the structure's order.", "The formation energy is relative to ω-Zr (lower in r²SCAN than its usual form), fcc Rh and diamond Ge.", "Our list of phases has no other structure of this formula, so none was compared."], "values": {"formation_energy_eV_per_atom": -0.748, "energy_above_hull_meV_per_atom": 8, "cohesive_energy_eV_per_atom": 5.47, "band_gap_eV": 0.0, "states_at_fermi_level_per_eV_per_atom": 0.59, "unenhanced_sommerfeld_coefficient_mJ_per_K2_per_mol_of_atoms": 1.4, "density_g_per_cm3": 8.56, "volume_Å3_per_atom": 16.46, "magnetic_order": "none", "dimensions_of_bonding": 3, "is_polar": false, "nearest_neighbours_Å": {"Ge–Ge": 2.43, "Rh–Ge": 2.48, "Zr–Ge": 2.76}, "neighbours": {"Zr1": "7 Ge at 2.79 to 3.00 Å, 6 Rh (2 at 3.10, 2 at 3.16 and 2 at 3.25 Å) and 4 Zr (2 at 3.46 and 2 at 3.48 Å)", "Zr2": "8 Ge at 2.76 to 3.03 Å, 4 Rh at 3.08 to 3.26 Å and 3 Zr (1 at 3.35, 1 at 3.46 and 1 at 3.48 Å)", "Rh1": "6 Ge (2 at 2.55 and 4 at 2.58 Å), 2 Rh at 2.82 Å and 4 Zr (2 at 3.12 and 2 at 3.16 Å) [distorted icosahedron]", "Rh2": "6 Ge at 2.48 to 2.61 Å, 1 Rh at 2.82 Å and 5 Zr at 3.08 to 3.26 Å [distorted icosahedron]", "Ge1": "2 Rh at 2.51 Å, 1 Ge at 2.53 Å and 6 Zr (1 at 2.86, 1 at 2.87 and 4 at 2.88 Å)", "Ge2": "4 Rh (2 at 2.58 and 2 at 2.60 Å) and 5 Zr at 2.76 to 3.00 Å", "Ge3": "2 Rh at 2.48 Å, 1 Ge at 2.50 Å and 4 Zr (2 at 2.90 and 2 at 2.94 Å)", "Ge4": "4 Rh (2 at 2.58 and 2 at 2.61 Å) and 2 Zr at 2.78 Å", "Ge5": "1 Ge at 2.43 Å, 3 Rh (1 at 2.53, 1 at 2.55 and 1 at 2.60 Å) and 3 Zr (1 at 2.79, 1 at 2.96 and 1 at 3.03 Å)"}, "lowest_mixture_of_other_formulas": [{"formula": "Zr4Rh7Ge6", "space_group": "Im-3m", "share_of_atoms": 0.607, "formation_energy_eV_per_atom": -0.913, "structure_is_by_analogy": true}, {"formula": "ZrGe2", "space_group": "Cmcm", "share_of_atoms": 0.321, "formation_energy_eV_per_atom": -0.625, "structure_is_from": "the Materials Project"}, {"formula": "Ge", "share_of_atoms": 0.071}], "energy_above_that_mixture_meV_per_atom": 8}, "measured": ["Measured at an unlisted temperature: a = 9.376 Å, b = 10.516 Å and c = 8.062 Å (Journal of Alloys and Compounds 368, 51, 2004; COD 1533006). The relaxed volume is 0.6% smaller. In the measured cell, the relaxed fractional coordinates put every atom within 0.11 Å of its measured place. One Ge atom's 4 nearest Zr in the measured crystal lie at a mean of 3.02 Å, and in the relaxed one the same atoms lie at a mean of 2.92 Å. Either the calculation or the measurement may be at fault, since published coordinates are often much less sure than the cell.", "Measured: volume 16.56 Å³/atom (diffraction)."], "structure": {"cell": {"a": 9.361, "b": 10.536, "c": 8.011}, "sites": [["Zr", "4g", 0.1632, 0.1818, 0], ["Zr", "8i", 0.1708, 0.4522, 0.2456], ["Rh", "4e", 0, 0, 0.2486], ["Rh", "8i", 0.0963, 0.7461, 0.2527], ["Ge", "4g", 0.0409, 0.6144, 0], ["Ge", "4g", 0.1319, 0.8984, 0], ["Ge", "4h", 0.0432, 0.6121, 0.5], ["Ge", "4h", 0.1348, 0.9041, 0.5], ["Ge", "8i", 0.1565, 0.1824, 0.3484]], "relaxed_in": "r²SCAN", "before_relaxation": {"source": "a measured one from the Crystallography Open Database", "space_group": "Pbam", "cell": {"a": 9.376, "b": 10.516, "c": 8.062}, "sites": [["Zr", "4g", 0.1644, 0.1794, 0], ["Zr", "8i", 0.1744, 0.4443, 0.2388], ["Rh", "4e", 0, 0, 0.254], ["Rh", "8i", 0.094, 0.7477, 0.2513], ["Ge", "4g", 0.0307, 0.6194, 0], ["Ge", "4g", 0.1268, 0.894, 0], ["Ge", "4h", 0.0538, 0.6131, 0.5], ["Ge", "4h", 0.1427, 0.8978, 0.5], ["Ge", "8i", 0.1564, 0.1857, 0.35]]}}, "notes_on_the_results": {"notes": ["DFT reaches this structure both by itself and after a learned potential has taken the relaxation's first steps. No distortion of lower symmetry was looked for, except any that an order of spins or orbitals brings, so the crystal may be unstable against one.", "The relaxed crystal is itself among the listed phases, one from the Materials Project, and the Materials Project or the COD lists a sample in its space group.", "No lower state came from starting with parallel or opposed spins."]}, "run_times": {"relaxation_and_ground_state": ["The learned potential PET-MAD, first guess at the structure, which DFT may not use (48 atoms): 14 s on 4 vCPUs (Intel Xeon).", "r²SCAN single point, 8 runs: from 54 s (48 atoms, 3×3×3 k-mesh, spin-polarised) to 10 min (96 atoms, 24 k-points, spin-polarised, light settings) on 4 vCPUs, summing to 27 min.", "r²SCAN single point, 7 runs (48 atoms): from 15 s (48 k-points, light settings) to 46 s (54 k-points, spin-polarised, light settings) on 16 vCPUs (AMD EPYC), summing to 3.7 min.", "r²SCAN single point (48 atoms, 54 k-points, spin-polarised, light settings): 4 s on one H100 GPU.", "r²SCAN relaxation (48 atoms, 54 k-points, 6 steps): 6 s on one H100 GPU.", "r²SCAN relaxation (48 atoms, 24 k-points, 5 steps): 19 s on 16 vCPUs (AMD EPYC).", "r²SCAN single point with band energies (48 atoms, 72 k-points, bands at 90 k-points): 89 s on 16 vCPUs (AMD EPYC).", "Together these used 3.3 vCPU-hours and 10 s of an H100."]}}